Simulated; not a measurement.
{"reaction": "Ge(NMe2)2(OH)2 → Ge(NMe2)2(OH) + OH", "what": "Loss of OH from bis(dimethylamino)dihydroxygermane as a radical, in the gas", "ligands": {"NMe2": "dimethylamido", "OH": "hydroxo"}, "about": "Each species is calculated as one uncharged molecule in vacuum, in its lowest form found, whatever its form in a real solid, liquid or vapour. Molecules are chosen to fill series, and some have never been made.", "series": ["Loss of OH from M(NMe2)2(OH)2 as a radical, in the gas", "Loss of X from Ge(NMe2)2X2 as a radical, in the gas", "Loss of OH from Ge(OH)2Z2 as a radical, in the gas", "Loss of OH from Ge(OH)ₙ(NMe2)₄₋ₙ as a radical, in the gas"], "method": {"program": "The DFT code, in Gaussian basis sets, with all electrons and scalar relativity (X2C).", "structures": "Shapes, conformers and spins were searched with the learned potential OrbMol-v2. The lowest few of each spin were then relaxed in PBE0-D3(BJ), which also gave the harmonic vibrations. That used x2c-TZVPPall on C and H, and the energies' basis on other atoms.", "energies": "Single points on those structures, each with a search for lower electronic states, in x2c-TZVPPall (quadruple zeta from K on) with added diffuse functions, and with no counterpoise correction. Open shells are unrestricted, and so is a singlet where that lowers it. Each species has the spin that is lowest in ωB97M-V, which is the main method. ωB97M(2) is a double hybrid.", "CCSD(T)": "On restricted Hartree–Fock orbitals, in x2c-TZVPPall, plus MP2's change on going to x2c-QZVPPall with added diffuse functions. Hf to Hg instead have cc-pwCVTZ-PP and cc-pwCVQZ-PP, with core potentials. The valence is correlated, with any shells just under it, and the rest is frozen. It isn't extrapolated to a complete basis.", "thermal_terms": "An ideal gas at 1 bar, of rigid rotors with PBE0-D3(BJ)'s unscaled harmonic vibrations. The entropy of modes under about 100 cm⁻¹ is damped by Grimme's formula. Only one conformer counts, so entropies and free energies of floppy molecules are rough. All the methods share these terms, and the spin–orbit shift.", "charges_and_bond_orders": "Intrinsic charges and spin populations come from the DFT code's own form of intrinsic atomic orbitals, and bond orders are Wiberg–Mayer indices in similar orbitals.", "spin_orbit_coupling": "Only degenerate radicals' first-order lowering is counted, from their PBE0 orbitals, or for a free atom from the DFT code's built-in PBE atom."}, "check_against_measurements": "This reaction counts as unchecked, as the check had too few cases like it. On 36 measured main-group bond enthalpies (nearly all to H, halogens or alkyls, and none of them to Ga or In), ωB97M-V is off by a mean of 10 kJ/mol (3.1%), and passes the marks that were set beforehand.", "check_of_the_search": "Of 139 random reactions that were searched again, with 2.5 times the effort and other random starts, 0 of 263 species and 2 of 32 saddles came out over 4 kJ/mol lower. The largest fall in a barrier was 41 kJ/mol (13%). The reaction enthalpies moved by a mean of 0.1 kJ/mol (0.04%). That leaves out 1 whose repeat hadn't ended.", "products_less_reactants": {"enthalpy_at_298_K_kJ_per_mol": {"ωB97M-V": 430.6, "PBE0-D3(BJ)": 412.5, "r²SCAN-D4": 400.5, "ωB97M(2)": 439.1, "CCSD(T)": 439.9}, "agreement": "The 5 values agree on its sign. They span 39 kJ/mol, or 9% of ωB97M-V's.", "its_parts_kJ_per_mol": {"ωB97M-V electronic energy": 444.3, "spin–orbit shift": -0.8, "PBE0-D3(BJ) zero-point energy": -17.0, "heating to 298 K": 4.2}, "PBE0-D3(BJ)_entropy_at_298_K_J_per_mol_K": 161, "ωB97M-V_Gibbs_energy_at_1_bar_kJ_per_mol": {"298 K": 383, "500 K": 349, "700 K": 315}, "D3(BJ)_dispersion's_part_of_PBE0's_value_kJ_per_mol": 5.9}, "the_broken_bond_in_PBE0-D3(BJ)": {"ligand": "OH", "distances_Å": {"Ge–O": 1.778}, "bond_order": 0.76, "relaxed_force_constant_N_per_m": 364, "ligand's_intrinsic_charge_e": -0.44, "ligand's_Bader_charge_e": -0.65, "electronic_energy_to_part_the_unrelaxed_fragments_kJ_per_mol": 439, "their_relaxation_afterwards_kJ_per_mol": {"the rest": -13, "the ligand": 0}}, "ceilings_on_the_rate": {"method": "A rough ceiling, as no path was searched: the equilibrium constant, times the rate at which the two products would rejoin if every collision of hard spheres 5 Å across did so, and at most kT/h. A barrier to rejoining, a change of spin or the need to line up makes the real rate lower, perhaps by powers of ten. It's the forward rate alone, in the high-pressure limit, so a small molecule at a reactor's pressure can be far slower, and a surface far faster. The rates aren't checked against measurements, and an error of 10 kJ/mol changes one 8-fold at 300 °C. The methods share their entropies, whose error can be tenfold too, and isn't in the spread.", "200 °C": {"log10_of_the_rate_per_s": {"ωB97M-V": -29.0, "PBE0-D3(BJ)": -27.0, "r²SCAN-D4": -25.7, "ωB97M(2)": -29.9, "CCSD(T)": -30.0}, "spread_across_methods_in_powers_of_ten": 4.4, "in_ωB97M-V": {"set_by": "the products' parting", "ΔH_kJ_per_mol": 431, "log10_of_the_prefactor_of_exp(−ΔH/RT)_per_s": 18.5}}, "300 °C": {"log10_of_the_rate_per_s": {"ωB97M-V": -20.7, "PBE0-D3(BJ)": -19.0, "r²SCAN-D4": -17.9, "ωB97M(2)": -21.5, "CCSD(T)": -21.5}, "spread_across_methods_in_powers_of_ten": 3.6, "in_ωB97M-V": {"set_by": "the products' parting", "ΔH_kJ_per_mol": 430, "log10_of_the_prefactor_of_exp(−ΔH/RT)_per_s": 18.5}}, "400 °C": {"log10_of_the_rate_per_s": {"ωB97M-V": -14.9, "PBE0-D3(BJ)": -13.5, "r²SCAN-D4": -12.5, "ωB97M(2)": -15.5, "CCSD(T)": -15.6}, "spread_across_methods_in_powers_of_ten": 3.1, "in_ωB97M-V": {"set_by": "the products' parting", "ΔH_kJ_per_mol": 430, "log10_of_the_prefactor_of_exp(−ΔH/RT)_per_s": 18.5}}}, "species": [{"species": "Ge(NMe2)2(OH)2", "name": "bis(dimethylamino)dihydroxygermane", "formula": "C4H14GeN2O2", "spin": "singlet", "starts_relaxed": {"by the learned potential": 32, "by DFT, until clearly higher": 3}, "in_PBE0-D3(BJ)": {"bonds_to_the_centre": [{"ligand": "NMe2", "count": 2, "distances_Å": {"Ge–N": 1.799}, "bond_order": 0.87, "relaxed_force_constant_N_per_m": 352, "ligand's_intrinsic_charge_e": -0.3}, {"ligand": "OH", "count": 2, "distances_Å": {"Ge–O": 1.778}, "bond_order": 0.76, "relaxed_force_constant_N_per_m": 364, "ligand's_intrinsic_charge_e": -0.44}], "angles_degrees": {"N–Ge–N": [109], "N–Ge–O": [103, 118], "O–Ge–O": [107]}, "centre's_charge_e": {"intrinsic": 1.49, "Bader": 2.34}, "dipole_moment_D": 0.14, "highest_filled_level_eV": -6.28, "orbital_gap_eV": 5.82, "zero_point_energy_kJ_per_mol": 505.3, "entropy_at_298_K_J_per_mol_K": 483, "strongest_harmonic_infrared_bands_[cm⁻¹,km/mol]": [[690, 232], [911, 189], [1009, 195], [2977, 408], [3029, 186]], "atoms_Å": "Ge 0.000 0.000 0.000; C -0.358 -1.586 2.324; N -0.189 -1.550 0.893; C -0.732 -2.692 0.201; H -1.415 -1.653 2.621; H 0.074 -0.697 2.781; H 0.154 -2.462 2.741; H -0.236 -3.611 0.537; H -0.570 -2.598 -0.874; H -1.811 -2.816 0.374; C 2.131 -1.058 -1.473; N 0.891 -0.325 -1.528; C 0.756 0.528 -2.682; H 2.222 -1.718 -2.343; H 3.011 -0.398 -1.465; H 2.166 -1.679 -0.576; H 0.792 -0.071 -3.600; H -0.200 1.050 -2.660; H 1.560 1.276 -2.748; O 0.761 1.056 1.212; H 0.858 1.953 0.890; O -1.467 0.825 -0.574; H -2.008 1.131 0.155"}}, {"species": "Ge(NMe2)2(OH)", "name": "bis(dimethylamido)(hydroxo)germanium", "formula": "C4H13GeN2O", "spin": "doublet", "⟨S²⟩_in_ωB97M-V": 0.758, "starts_relaxed": {"by the learned potential": 32, "by DFT, until clearly higher": 3}, "in_PBE0-D3(BJ)": {"bonds_to_the_centre": [{"ligand": "NMe2", "count": 2, "distances_Å": {"Ge–N": 1.858}, "bond_order": 0.9, "relaxed_force_constant_N_per_m": 240, "ligand's_intrinsic_charge_e": -0.26}, {"ligand": "OH", "count": 1, "distances_Å": {"Ge–O": 1.8}, "bond_order": 0.81, "relaxed_force_constant_N_per_m": 324, "ligand's_intrinsic_charge_e": -0.43}], "angles_degrees": {"N–Ge–N": [106], "N–Ge–O": [100, 107]}, "centre's_charge_e": {"intrinsic": 0.91, "Bader": 1.53}, "centre's_intrinsic_spin_population": 0.47, "dipole_moment_D": 1.44, "highest_filled_level_eV": -5.29, "orbital_gap_eV": 2.74, "zero_point_energy_kJ_per_mol": 465.8, "entropy_at_298_K_J_per_mol_K": 461, "strongest_harmonic_infrared_bands_[cm⁻¹,km/mol]": [[649, 111], [897, 106], [982, 142], [2972, 425], [2979, 88]], "atoms_Å": "Ge 0.000 0.000 0.000; C -0.163 -1.729 2.274; N 0.673 -1.243 1.205; C 1.597 -2.235 0.714; H 0.460 -1.988 3.140; H -0.869 -0.959 2.582; H -0.728 -2.632 1.999; H 2.172 -1.847 -0.130; H 1.100 -3.159 0.383; H 2.308 -2.510 1.503; C 0.791 2.631 -0.660; N 1.136 1.458 0.105; C 2.555 1.255 0.241; H 1.176 3.523 -0.152; H -0.293 2.728 -0.729; H 1.210 2.623 -1.677; H 2.749 0.396 0.884; H 3.003 2.137 0.713; H 3.070 1.104 -0.719; O -1.487 0.693 0.741; H -2.277 0.278 0.391"}}, {"species": "OH", "name": "hydroxyl radical", "formula": "HO", "smiles": "[OH]", "spin": "doublet", "⟨S²⟩_in_ωB97M-V": 0.753}], "run_times": ["search over shapes, conformers and spins, with the learned potential OrbMol-v2, 3 runs (2 to 23 atoms): 14 to 180 s each on 4 vCPUs (AMD EPYC, Intel Xeon).", "PBE0-D3(BJ) relaxations and vibrations, in the DFT code, 2 runs (21 to 23 atoms): 492 to 739 s each on 8 vCPUs (AMD EPYC).", "single points in four functionals, with PBE0's charges and bond orders, in the DFT code, 2 runs (21 to 23 atoms): 147 to 207 s each on 8 vCPUs (AMD EPYC).", "PBE0-D3(BJ) relaxations and vibrations, in the DFT code (2 atoms): 5 s on 4 vCPUs (AMD EPYC).", "single points in four functionals, with PBE0's charges and bond orders, in the DFT code (2 atoms): 8 s on 4 vCPUs (AMD EPYC).", "CCSD(T) in a triple-zeta basis, and MP2 in a quadruple-zeta one, in the DFT code, 2 runs (21 to 23 atoms): 20 to 58 s each on one H200.", "CCSD(T) in a triple-zeta basis, and MP2 in a quadruple-zeta one, in the DFT code (2 atoms): 3 s on 4 vCPUs (AMD EPYC).", "PBE0-D3(BJ) single points of the two unrelaxed fragments, in the DFT code (21 atoms): 9 s on 8 vCPUs (AMD EPYC)."]}